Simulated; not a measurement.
{"property": "core-level binding energies and their shifts (XPS)", "molecule": "C3H8", "molecule_name": "propane", "structure_from": "One conformer of a single free molecule, which r²SCAN+rVV10 in our DFT code relaxed from the learned potential OrbMol's. Some such vapours are largely dimers, and some of these compounds may never have been made.", "series": ["Core levels of the straight alkanes, as free molecules, changing the chain's length"], "definition": "A binding energy is the energy that takes one electron out of that atom's core shell, with the other electrons relaxed and the nuclei held, as in the main line of an X-ray photoelectron spectrum (XPS). It counts from the vacuum level. A shift is this line less the other, so that a positive one is a higher binding energy. Its initial-state part is the change in the depth of the shell's Kohn–Sham level without a hole, and its final-state part is the rest, which is negative where the hole is better screened. Satellites, multiplets and vibrations are left out.", "method": "Plane-wave PAW DFT in VASP 6.6.1, in r²SCAN, HSE06, RPBE and PBEsol, all on that one structure, with a cutoff of 450 eV, real-space projectors, Gaussian smearing of 0.05 eV and a cube 15 Å wide, with the Coulomb kernel cut off. The PAW files are C and H. Each energy is the difference of two self-consistent total energies, with and without the hole (ΔSCF). The hole is spherical and has no spin, and the rest of the core is frozen. The runs have no spin. The electron leaves the molecule. With a hole the bands' fillings are held, with few or no empty bands, so VASP's warnings of too few bands and of their order are expected. The energy is minimised until a step gains under 3 meV, or for at most 40 steps (twice, if those still gain over 30), in PBEsol from the ground state's orbitals, and then in each other functional from the last one's. That aims at the state which grows out of the ground state, though where the hole pulls an empty level down, electrons can drift into it. Charges are Bader's, from critic2, and count the hole's own. They're only a rough guide to a shift, since a hole makes its atom's basin swell, and the border between two atoms of one element moves easily.", "scale": "The calculation gives only differences, so each functional is made to match one measured line of each element, which no shift depends on: C 1s at 290.84 eV in CH4 gas (as given by Wang and Chong, 2025).", "known_errors": "Our lab check was on free molecules. r²SCAN missed 90 measured shifts between two gases or two atoms of one by 0.14 eV on average, or 7% of their mean size (HSE06 by 0.16 eV, RPBE by 0.21 eV and PBEsol by 0.17 eV), and by 0.8 at most, and had the right sign in 86 of the 86 of 0.2 eV or more. That met our own marks. On the molecules by which we chose the PAW files, r²SCAN's shifts differed on average from those of all-electron PySCF, whose whole core relaxes, by 0.05 eV for C (1%; 10 molecules; 0.03 eV in the final-state part alone). A line also depends on its structure: bonds 0.02 Å shorter moved one molecule's Hf 4f by 0.22 eV.", "second_code": "PySCF repeated the shifts on the same structures, also with a spherical hole that has no spin, but always in the line's own shell, and with the whole core relaxed. Its r²SCAN has all electrons, scalar relativity (X2C), and Dyall's triple-zeta basis, with its core functions on the hole's atom. That missed 84 of our check's measured shifts by 0.14 eV on average, or 7%, where VASP's r²SCAN missed them by 0.13. Its CCSD(T) correlates the valence of a Hartree–Fock state, in which our own script holds the hole as a fixed potential. It has no relativity, and def2-TZVP, which is uncontracted on the hole's atom. That missed 59 of our check's measured shifts by 0.07 eV on average, or 3%, where VASP's r²SCAN missed them by 0.10.", "lines": [{"line": "C 1s", "atom": "C1", "which_is": "C bonded to 3 H and C", "atoms_like_it_with_itself": 2, "bond_lengths_ang": {"H": [1.09, 1.09, 1.09], "C": [1.52]}, "binding_energy_eV": {"r²SCAN": 290.53, "HSE06": 290.54, "RPBE": 290.51, "PBEsol": 290.56}, "shifts": [{"from": "free CH4's C bonded to 4 H", "eV": {"r²SCAN": -0.31, "HSE06": -0.3, "RPBE": -0.33, "PBEsol": -0.28}, "initial-state_part_in_r²SCAN_eV": 0.15, "final-state_part_in_r²SCAN_eV": -0.46}], "that_shift_in_PySCF": {"eV": {"r²SCAN": -0.31, "CCSD(T)": -0.3}}, "in_r²SCAN": {"bader_charge_without_and_with_the_hole_e": [0.05, -1.12]}}, {"line": "C 1s", "atom": "C2", "which_is": "C bonded to 2 H and 2 C", "atoms_like_it_with_itself": 1, "bond_lengths_ang": {"H": [1.09, 1.09], "C": [1.52, 1.52]}, "binding_energy_eV": {"r²SCAN": 290.67, "HSE06": 290.69, "RPBE": 290.64, "PBEsol": 290.74}, "shifts": [{"from": "free CH4's C bonded to 4 H", "eV": {"r²SCAN": -0.17, "HSE06": -0.15, "RPBE": -0.2, "PBEsol": -0.1}, "initial-state_part_in_r²SCAN_eV": 0.42, "final-state_part_in_r²SCAN_eV": -0.59}], "that_shift_in_PySCF": {"eV": {"r²SCAN": -0.18, "CCSD(T)": -0.22}}, "in_r²SCAN": {"bader_charge_without_and_with_the_hole_e": [0.03, -1.1]}}], "agreement_of_the_functionals": {"shifts_whose_sign_they_agree_on": 2, "shifts_whose_sign_they_disagree_on": 0, "their_mean_span": "0.08 eV, or 33% of the shifts' mean size"}, "structure": {"about": "In Å. The atoms with lines are numbered.", "atoms": ["C1 0.00 0.00 0.00", "C2 1.21 -0.74 0.55", "C 2.51 -0.31 -0.11", "H 2.48 -0.48 -1.19", "H 3.37 -0.84 0.29", "H 2.68 0.76 0.04", "H 1.07 -1.82 0.41", "H 1.28 -0.58 1.63", "H 0.10 1.08 0.15", "H -0.93 -0.32 0.48", "H -0.11 -0.17 -1.07"]}, "run_times": ["a molecule's ground state and core hole in PySCF, in r²SCAN, 2 runs (11 atoms): 42 to 52 s each on 16 vCPUs (AMD EPYC, Intel Xeon).", "a molecule's ground state and core hole in PySCF, in CCSD(T), 2 runs (11 atoms): 111 to 117 s each on 16 vCPUs (Intel Xeon)."]}